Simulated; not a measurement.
{"step": "SiH2I2* → SiH2I* + I*", "covered_by": "Si*, 16 in the cell, or 13.7 a nm²", "face": "CoSi(100)", "about": "Part of a network of reactions for the thermal atomic layer deposition of CoSi on itself. The slab was cut from the crystal at rev-vdW-DF2's lattice (a = 4.419 Å), and is 7.5 Å thick, with its lowest 50% of atoms held and Co and Si outermost. In rev-vdW-DF2 it had the lowest surface energy, by only 1 to 3%, of 29 endings of 6 low-index faces that aren't polar, each in its smallest cell, at chemical potentials midway between those of the film's equilibria with its two neighbouring solids. In rev-vdW-DF2's tests of this slab with Cl, CO and an adatom, a finer k-mesh than the energies' moved an energy of adsorption by up to 0.008 eV (0.5%), a wider cell (where the site was the same) by 0.005 eV (0.3%), and more held layers by 0.01 eV (0.7%), where the percentages are of those energies' mean size. The clean slab has no moment in rev-vdW-DF2, but r²SCAN+rVV10 has a magnetic state that is 20 meV an atom lower, which isn't used.", "method": "Plane-wave PAW DFT in our DFT code. rev-vdW-DF2 made the structures and vibrations, from starts that learned potentials proposed, and r²SCAN+rVV10, optB88-vdW and RPBE are single points on those structures. optB88-vdW is close kin to rev-vdW-DF2, so their agreement shows little. RPBE has no dispersion, so it binds large fragments too weakly, to the slab and to each other. A star marks what is adsorbed. Energies are electronic, with no zero-point energy unless they say so. PET-MAD ran with D3 dispersion. The slab is Co48Si48, with its lowest 48 atoms held, in a cell of 1.17 nm² by 27.5 Å, with a dipole correction. Its k-mesh is 2×2 shifted for structures and 3×3 for energies, which are extrapolated from a Gaussian smearing of 0.2 eV. Each energy had a search for lower electronic states. rev-vdW-DF2's also tested for a magnet, and the other methods have spin only where it found one. In a bond or a structure the slab's atoms are marked (s) and the layer's (l), and z is from the slab's highest atom under the layer alone. Atoms count as bonded within 1.22 times the sum of their covalent radii plus 0.1 Å, and hollows of different stacking aren't told apart. Wavenumbers are with the slab held still, so by the reduced mass the stretch of a bond to one of its atoms is too low, by up to about half where that atom is much the lighter. The layer is held still too, so the stretch of a heavy atom's bond to one of its light atoms can be several times too low. The layer serves as the surface. Its atoms stay near their places in the lowest arrangement found in which all touch the slab, and none of the slab's moves by over about 1.8 Å. Each energy is taken against that layer alone. Whatever the equation names is added to the whole layer. Whether such a layer would form, or last at a process's temperature, isn't tested here. Each reactant and product is at its lowest found, in a cell of its own with the whole layer. But SiH2I2* was sought by landing the free molecule, so a lower form may lie behind a barrier. A path may pass through such a form, and the values still count from the given one.", "the_layer_alone_in_rev-vdW-DF2": {"copies_by_their_bonds": {"Si to 1 Co and 1 Si": 6, "Si to 2 Co and 1 Si": 3, "Si to 1 Co": 2, "Si to 2 Co and 2 Si": 2, "Si to 1 Si": 2, "Si to 2 Co and 3 Si": 1}, "contacts_of_bonding_length_between_copies": {"Si–Si": 22}}, "search": "The learned potential PET-MAD began 18 scans and 40 guesses with the bonds half made, and refined the lowest. DFT tried 3 of its lowest paths, and a lower one may exist. Moves between sites are taken to be faster than the step.", "known_errors": ["Against 15 barriers of small molecules on Ru, Rh, Ir and NiAl, derived from measurements (three are those of functionals that match molecular beams, one of them RPBE), the mean absolute error was 0.41 eV (46% of the mean size) in rev-vdW-DF2, 0.50 (55%) in r²SCAN+rVV10, 0.35 (39%) in optB88-vdW and 0.16 (18%) in RPBE. On average rev-vdW-DF2 put the 7 from the gas 0.56 eV (77%) too low, the 5 splittings on the surface 0.29 eV (31%) too low and the 3 recombinations 0.28 eV (22%) too high. In rev-vdW-DF2, 29 differences between them of over 0.2 eV (0.87 on average) were 58% off, and 86% had the right sign. So rev-vdW-DF2 missed our pass mark (0.2 eV and 25%, with differences under 50% off and 85% right in sign). RPBE met it. Trends between faces are barely tested. No measured case had a halogen, a precursor or a large ligand, or was on Mo or a silicide.", "That check is of clean faces. Among spectators only two values were checked, water's binding among O on Ru and CO's barrier to burning among O on Rh (with 0.44 of a layer, against the measured 0.5), and the mean absolute error was 0.18 eV (20% of the mean size) in rev-vdW-DF2, 0.33 (37%) in r²SCAN+rVV10, 0.18 (21%) in optB88-vdW and 0.27 (30%) in RPBE. These are too few for a pass.", "A lower arrangement may exist. A fragment that is no step's reactant has seldom had such a start.", "Of 161 random states and tops on covered faces, a search twice as long from another seed found one lower by over 0.1 eV for 29 (18%), by 1.12 eV at most, and only a higher one for 25. It found one for 1 of the 2 that had none.", "In 14 random cases with no spin in the narrower cells, VASP's r²SCAN+rVV10 gave the saddles' heights over their two ends within 0.008 eV of this program's on average (1.0% of their mean size), and 0.04 eV at worst."], "outcome": "The top is a saddle that was converged on DFT's forces, with a negative curvature along its mode. DFT relaxations from its two sides gave the structures before and after it. Those could stop at 0.05 eV/Å, so either may be a shelf and no true minimum.", "top_above_the_reactants_eV": {"covered": {"rev-vdW-DF2": 0.28, "r²SCAN+rVV10": 0.35, "optB88-vdW": 0.37, "RPBE": 0.51, "range": "0.23 eV, 61% of their mean size (0.09 eV without RPBE)"}, "clean": {"rev-vdW-DF2": 0.1, "r²SCAN+rVV10": 0.14, "optB88-vdW": 0.09, "RPBE": 0.12}}, "top_above_the_free_molecule_eV": {"covered": {"rev-vdW-DF2": -0.34, "r²SCAN+rVV10": -0.26, "optB88-vdW": -0.34, "RPBE": 0.81, "range": "1.15 eV, 263% of their mean size (0.08 eV without RPBE)", "signs": "differ, but only by RPBE's"}, "clean": {"rev-vdW-DF2": -2.4, "r²SCAN+rVV10": -2.6, "optB88-vdW": -2.3, "RPBE": -1.1}}, "top_above_the_products_eV": {"covered": {"rev-vdW-DF2": 1.48, "r²SCAN+rVV10": 1.59, "optB88-vdW": 1.62, "RPBE": 2.05, "range": "0.57 eV, 34% of their mean size (0.14 eV without RPBE)"}, "clean": {"rev-vdW-DF2": 0.57, "r²SCAN+rVV10": 0.72, "optB88-vdW": 0.49, "RPBE": 0.61}}, "reaction_energy_eV": {"covered": {"rev-vdW-DF2": -1.2, "r²SCAN+rVV10": -1.24, "optB88-vdW": -1.25, "RPBE": -1.54, "range": "0.34 eV, 26% of their mean size (0.05 eV without RPBE)", "signs": "agree"}, "clean": {"rev-vdW-DF2": -0.47, "r²SCAN+rVV10": -0.58, "optB88-vdW": -0.39, "RPBE": -0.49}}, "rise_of_the_top_from_the_clean_face_eV": {"rev-vdW-DF2": 2.06, "r²SCAN+rVV10": 2.34, "optB88-vdW": 1.95, "RPBE": 1.9, "range": "0.44 eV, 21% of their mean size (0.39 eV without RPBE)", "signs": "agree"}, "rates": {"about": "By transition-state theory, at kT/h over the highest in free energy of the top and the two sides, with no tunnelling, diffusion or count of equivalent paths. Where two fragments meet, a constant is per site, and is to be multiplied by both coverages. The adsorbate's atoms vibrate harmonically on a rigid slab, with imaginary modes and those under 50 cm⁻¹ raised to that, which understates the entropy of what is loosely bound. They leave out the layer's own vibrations and the entropy of its arrangements.", "°C": [200, 300, 400], "forward": {"rev-vdW-DF2_zero_point_change_to_the_top_eV": -0.04, "rev-vdW-DF2_prefactor_over_the_top_at_300_°C_per_s": "1.1e+12", "log10_rate_constant_per_s": {"rev-vdW-DF2": [9.5, 10.0, 10.3], "r²SCAN+rVV10": [8.7, 9.3, 9.7], "optB88-vdW": [8.6, 9.2, 9.6], "RPBE": [7.0, 7.9, 8.5], "range": [2.5, 2.1, 1.8], "range_without_RPBE": [0.9, 0.8, 0.7]}}, "backward": {"rev-vdW-DF2_zero_point_change_to_the_top_eV": -0.04, "rev-vdW-DF2_prefactor_over_the_top_at_300_°C_per_s": "1.6e+12", "log10_rate_constant_per_s": {"rev-vdW-DF2": [-3.2, -0.5, 1.4], "r²SCAN+rVV10": [-4.4, -1.5, 0.6], "optB88-vdW": [-4.6, -1.7, 0.4], "RPBE": [-9.3, -5.5, -2.9], "range": [6.1, 5.0, 4.3], "range_without_RPBE": [1.4, 1.2, 1.0]}}, "from_the_gas": {"about": "Of an ideal gas that is trapped at every collision, and then either leaves or takes this step, on 15 sites a nm².", "collisions_per_site_and_s_at_10_Pa": [4800.0, 4400.0, 4000.0], "log10_chance_per_collision": {"rev-vdW-DF2": [-1.2, -1.7, -2.0], "r²SCAN+rVV10": [-2.1, -2.5, -2.7], "optB88-vdW": [-1.2, -1.7, -2.0], "RPBE": [-13.5, -11.8, -10.6], "range": [12.3, 10.1, 8.6], "range_without_RPBE": [0.9, 0.8, 0.7]}}}, "in_rev-vdW-DF2": {"apart": {"SiH2I2*": "no bond to the slab", "I*": "I to 1 Si", "SiH2I*": "Si to 1 Si"}, "along_the_path": {"before": {"eV_against_the_top_on_the_structures_mesh": -0.28, "parting_I1–Si2_Å": 2.47, "bonded": "no bond to the slab"}, "top": {"eV_against_the_top_on_the_structures_mesh": 0.0, "parting_I1–Si2_Å": 2.77, "bonded": "Si to 1 Si"}, "after": {"eV_against_the_top_on_the_structures_mesh": -0.68, "parting_I1–Si2_Å": 4.31, "bonded": "I to 1 Si; Si to 1 Si"}}, "at_the_top": {"bonds_to_the_slab_Å": {"Si2–Si(l)": [2.52]}, "own_bonds_Å": {"I1–Si2": 2.77, "Si2–H3": 1.49, "Si2–H4": 1.52, "Si2–I5": 2.5}, "bader_charge_e": -0.23, "bader_charges_e": {"I1": -0.43, "Si2": 1.86, "H3": -0.61, "H4": -0.6, "I5": -0.46}, "work_function_eV": {"the_layer_alone": 4.54, "with_it": 4.98}, "wavenumbers_cm-1": "38i 17 30 53 71 79 124 177 301 427 606 640 818 1828 2139", "structure_Å": "I1 0.00 0.00 4.91; Si2 -1.08 2.28 3.77; H3 -2.40 2.09 4.44; H4 -0.60 1.56 2.52; I5 0.38 3.93 4.95; Si(l) -1.87 3.65 1.81"}}, "notes": ["SiH2I2* is bound differently on the clean face (I to 1 Co; Si to 1 Co and 1 Si; H to 1 Co; I to 1 Co and 1 Si), so the two faces' values are of unlike states.", "SiH2I2* is taken as it lands from the gas, with no full bond from its Si to the slab. A form with one may be much lower, and may be the one in which it lands on another face.", "In RPBE the reactant lies above the free molecule at this structure, so barriers and rates from that state mean little there."], "doubts": ["Some of these results are doubtful; see the notes after them."], "notes_on_the_results": {"doubts": ["In rev-vdW-DF2 1 of 4 starts of SiH2I2* on the clean face didn't stay as they were. The lowest of those became SiHI2* + H*, 0.06 eV below the given state, which may be short-lived.", "On PET-MAD 35 of 112 starts of SiH2I2* on the clean face broke up, so it may split as it lands. Its state is only the lowest that stayed whole."]}, "run_times": ["a search for a fragment's layers with the learned potential PET-MAD (120 atoms): 4,148 s on 16 vCPUs (AMD EPYC).", "anneals by molecular dynamics, and relaxations with a learned potential, and not DFT (112 atoms): 157 s on one shared H100.", "relaxations with a learned potential, and not DFT (112 atoms): 2 s on one shared H100.", "rev-vdW-DF2 relaxation of a slab in our DFT code, 5 runs (112 atoms): 84 to 170 s each on 16 vCPUs (AMD EPYC, Intel Xeon).", "rev-vdW-DF2 single point on a slab in our DFT code, with a search for lower electronic states, 4 runs (112 to 117 atoms): 28 to 774 s each on 16 vCPUs (AMD EPYC, Intel Xeon).", "a search for a fragment's poses with the learned potential PET-MAD (117 atoms): 1,140 s on 16 vCPUs (Intel Xeon).", "a search for a step's saddles with the learned potential PET-MAD (117 atoms): 1,447 s on 16 vCPUs (AMD EPYC).", "rev-vdW-DF2 search for a saddle and its ends in our DFT code, with the learned potential PET-MAD choosing the steps (117 atoms): 999 s on 16 vCPUs (AMD EPYC).", "r²SCAN+rVV10 single point on a slab in our DFT code, with a search for lower electronic states, 2 runs (112 to 117 atoms): 271 to 428 s each on 16 vCPUs (Intel Xeon).", "optB88-vdW single point on a slab in our DFT code, with a search for lower electronic states, 2 runs (112 to 117 atoms): 52 to 163 s each on 16 vCPUs (AMD EPYC, Intel Xeon).", "RPBE single point on a slab in our DFT code, with a search for lower electronic states, 2 runs (112 to 117 atoms): 61 to 97 s each on 16 vCPUs (AMD EPYC).", "rev-vdW-DF2 force constants of an adsorbate by finite differences in our DFT code (117 atoms): 426 s on 16 vCPUs (AMD EPYC)."]}